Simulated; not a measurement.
{"formula": "Ba4B2ON4", "space_group": "Cmce", "property": "band gap", "method": {"name": "HSE06, without phonons or spin–orbit coupling, but for the values that name the coupling", "program": "dft", "known_error": "In our tests on 150 semiconductors to which it gave 1 to 4 eV, HSE06 missed the measured gap by 0.3 eV on average, and was up to about 1 eV too narrow in ionic ones."}, "notes": ["HSE06's band edges were sought on its k-mesh, at points where the ground state's bands lie at or near their edges, and where its own levels pointed to a narrower gap. So a place that symmetry doesn't fix is usually taken from those bands, and is only rough.", "Coordinates of k are in the reciprocal axes of the conventional cell."], "structure": {"cell": {"a": 15.812, "b": 7.295, "c": 7.323}, "sites": [["Ba", "8d", 0.1741, 0, 0], ["Ba", "8f", 0, 0.1937, 0.3064], ["B", "8d", 0.3623, 0, 0], ["O", "4a", 0, 0, 0], ["N", "16g", 0.1342, 0.1299, 0.6289]], "relaxed_in": "r²SCAN", "starting_structure": "a measured one from the Crystallography Open Database"}, "values": {"band_gap_eV": 4.0, "gap_type": "indirect", "valence_top_at": "zone-boundary point k = (0.5, 0.5, 0.5)", "conduction_bottom_at": "near k = (0, 0.25, 0)", "least_direct_gap_eV": 4.21, "least_direct_gap_at": "near k = (0, 0.25, 0)", "band_gap_with_spin_orbit_eV": 4.0}, "ground_state": {"method": "r²SCAN", "program": "dft", "energy_above_hull_meV_per_atom": 0, "band_gap_eV": 3.24, "magnetic_order": "none"}, "notes_on_the_results": {"notes": ["Spin–orbit coupling doesn't change the gap in r²SCAN on this structure, and so is taken not to change HSE06's."]}, "run_times": {"this_property": ["HSE06 single point with band energies, 2 runs (22 atoms, 3×3×3 k-mesh): 64 s (bands at 2 k-points) and 1.8 min (bands at 1 k-point) on 16 vCPUs (AMD EPYC).", "r²SCAN+SOC single point with band energies (22 atoms, 36 k-points, with a search for the band edges): 4.7 min on 16 vCPUs (AMD EPYC).", "Together these used 2.0 vCPU-hours.", "Of these, the runs added for a study of the band edges with spin–orbit coupling used 74 vCPU-minutes."]}}